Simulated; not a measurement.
{"property": "capture of carriers at a defect's level", "host": "diamond", "formula": "C", "space_group": "Fd-3m", "defect": "Al on a site of C next to an interstitial H", "symbol": "Al_C–H_i", "level": "(0/-1)", "series": ["Capture at the levels of Al_C–H_i in diamond", "Capture at the (0/-1) level of Al_C in diamond, alone and with a neighbouring defect", "Capture at the (0/-1) level of H_i in diamond, alone and with a neighbouring defect"], "method": "Every value is calculated by DFT, and not measured, in our plane-wave PAW DFT code. Each is under its method's name: the screened hybrid HSE06; DD-r²SCAN, which is r²SCAN with a share of 1/ε∞ = 0.173 of unscreened exact exchange; the middle-range hybrid HISS; or plain r²SCAN, whose gap is too narrow. The cell has 216 sites, on r²SCAN's lattice, with a shifted 2×2×2 k-mesh and smooth cutoffs centred on 480 eV (HSE06 and HISS) and 510 eV (DD-r²SCAN and r²SCAN). Each charge's start came from a search of many sites, shapes and spins in r²SCAN and HSE06, on an earlier build. HSE06 relaxed those starts. To find two states that a downhill path joins, one charge's structure is then given the other charge and relaxed. Each method relaxed both states at those spins, and followed each along the line through the minima, with closed shells kept unpolarised. Lower electronic states were searched for at both minima's structures, and not at the other points. The points take a looser SCF tolerance than the default, which moved a test's energy by under 0.2 meV. Where the carrier leaves its orbital on the defect, the difference of the two curves is extended as a straight line. Levels have Kumagai and Oba's correction (Phys. Rev. B 89, 195205), and count from that method's own band edges. Cross-sections follow Alkauskas, Yan and Van de Walle (Phys. Rev. B 90, 075202), on each method's anharmonic curves. All take HSE06's electron–phonon coupling with the bands within 26 meV of the edge, uncorrected for the cell's charge, and a point charge's Sommerfeld factor at HSE06's harmonic mean mass. That analysis is by our own code. There is no spin–orbit coupling, dispersion term, vibrational entropy or narrowing of the gap by vibrations.", "lab_check": {"result": "This kind missed most of the marks that were set before it was compared with measurements. Only its levels passed. The figures are HSE06's, mostly for Si, Ge and GaN, and no gate oxide or silicon nitride was checked.", "levels": "Passed in HSE06 and DD-r²SCAN, and missed in the other two. 55 of 57 were found, and missed by 0.13 eV on average (10% of the gap), and by up to 0.67. DD-r²SCAN's missed by 0.13, HISS's by 0.18 and r²SCAN's by 0.28. Differences within a host missed by 0.14 eV, which is 90% of their mean size, though those over 0.2 eV had the right sign in 93% of pairs. The only three in oxides (Ga₂O₃ and ZnO) were all about 0.4 eV too shallow (34 to 71% of their depth). HSE06's gaps of GaN and AlN are 8% too narrow, and the other hybrids' 5 to 16% too wide. Oxides' gaps may be further off.", "relaxation_energies": "Missed. 20 were too large by 0.17 eV on average (53% of the measured mean), as an offset and not a factor, and the other hybrids' were larger still. In GaN about 0.07 eV of that comes from how the measured ones are defined. Changes within a host were good to 28%, and those over 0.1 eV had the right sign in 96% of pairs. Ten phonon energies were 37% too low, largely as they leave out the ions beyond the cell.", "light": "Missed. All 16 energies were too low, by 0.45 eV on average (17%; DD-r²SCAN's missed by 12% and HISS's by 11%) and by up to 1.3 in ZnO, though changes over 0.2 eV within a host all had the right sign. Ten widths in GaN were within 11% on average, but their order was unreliable.", "cross_sections": "Missed badly. 30 of 44 got a value. The 16 that release under three times their relaxation energy were off by a median factor of 10, and by up to 10⁵. The other 14 were off by a median factor of about 6,000, and by up to 10¹⁰ or more, nearly all too low, as were all 7 at attractive centres.", "barriers": "Missed. The cross-sections' own had a value for only 11, which missed by 0.02 eV on average, or as much as their size. Of the 16 classical barriers on the curves, 8 were under 0.1 eV, and the rest were 0.12 to 2.3 eV. So a high barrier or a small cross-section here doesn't show that the real capture is slow."}, "known_error": "A random sample, of 69 levels of 25 defects, was repeated in HSE06 in a cell about twice as large, at one k-point. In gaps over 2 eV the levels moved by 0.3% of the gap on average, the relaxation energies by 1.5% of their mean and the barriers by 5% of theirs. In narrower gaps those were 1.3%, 7% and 27%, the last mostly in a few cases. Cross-sections typically moved under twofold, but at worst by over 10⁵ (in Ge). By the later, fuller set of those repeats, about one in nine distances between the minima, and one in seven Huang–Rhys factors, moved by 10% or more. Searching 26 crossings in all coordinates changed their barriers by about 20% of their mean, and lowered 5 by over 0.1 eV. In a small cell, VASP's HSE06 repeated 172 sums of the two relaxation energies to 0.3% of their mean in the wider gaps, and to 0.5% in the narrower. In one more it ended in another electronic state, and was 55% higher. A barrier that rests on an extended curve is rough. Searching 61 defects again, with three times the random moves, found a lower state at 7 of their 183 stable charges (4%).", "definitions": "Q is the mass-weighted distance along the straight line from the higher charge's minimum (x = 0) to the lower's (x = 1). A charge's relaxation energy is its energy at the other's structure above its own minimum. Its phonon energy is from the cell's curvature along Q about that minimum, and its Huang–Rhys factor counts the phonons in its relaxation. A barrier on the curves is the least classical energy at which the two states meet, with the carrier at its band's edge. Tunnelling or a crossing off the line can make a real activation energy far lower, and a repulsive centre's field adds to it. Marcus's is (released − λ)²/4λ, for the mean relaxation energy λ, where the two are within twofold. A capture is inverted if it releases more than the final charge's relaxation energy. Light's energies are vertical ones, between the level and that band's edge. They're given where they lie in the gap and both charges keep the carrier on the defect, and don't show that it glows. A width is at half height, for a Gaussian. It takes one vibration along the line for all those in the cell, and so is narrower than they would give wherever soft and stiff ones both take part. A cross-section is for direct capture by many phonons alone, into one final structure, and is the coefficient over √(3kT/m), with the density-of-states mass. It leaves out capture through excited or hydrogen-like states, other vibrations, Auger capture and light, so a real one can be far larger. The carrier is taken to be in its band, though many oxides trap holes by themselves. A host's atom between the sites, with an empty site beside it, has sometimes just swung aside by about 1 Å, with its bonds whole. A small v is a vacancy.", "notes_with_values_in_HSE06_unless_they_name_another_method": ["Some of these results are doubtful; see the notes after them."], "band_gap_eV": {"HSE06": 5.3, "DD-r²SCAN": 5.59, "HISS": 6.02, "r²SCAN": 4.36}, "level_above_valence_band_eV": {"HSE06": 4.41, "DD-r²SCAN": 4.37, "HISS": 4.75, "r²SCAN": 3.7}, "distance_between_the_minima_u½Å": {"HSE06": 2.7, "DD-r²SCAN": 2.71, "HISS": 2.74, "r²SCAN": 2.69}, "longest_move_of_an_atom_Å": {"HSE06": 1.09, "DD-r²SCAN": 1.09, "HISS": 1.09, "r²SCAN": 1.09}, "states": [{"charge": 0, "net_spin_μB": 0, "structure_in_HSE06": "One Al lies on a 4-fold site of C, with 1 H at 1.45 Å and 6 C at 1.72 to 2.34 Å. One H lies between the sites, with 1 C at 1.09 Å. Those two atoms are 1.45 Å apart.", "relaxation_energy_eV": {"HSE06": 1.85, "DD-r²SCAN": 1.77, "HISS": 1.92, "r²SCAN": 1.63}, "phonon_energy_meV": {"HSE06": 135, "DD-r²SCAN": 136, "HISS": 141, "r²SCAN": 132}, "Huang_Rhys_factor": {"HSE06": 14.0, "DD-r²SCAN": 13.0, "HISS": 14.0, "r²SCAN": 12.0}}, {"charge": -1, "net_spin_μB": 1, "structure_in_HSE06": "One Al lies on a 4-fold site of C, with 4 C at 1.76 to 1.77 Å and 1 H at 1.91 Å. One H lies between the sites, with 2 C at 1.14 to 1.15 Å. Those two atoms are 1.91 Å apart. Of the host's other atoms, these have drawn apart: C–C from 1.54 to 2.26 Å.", "relaxation_is_a_rough_one_from_an_extended_curve_in": "HSE06, DD-r²SCAN, HISS and r²SCAN", "relaxation_energy_eV": {"HSE06": 2.71, "DD-r²SCAN": 2.96, "HISS": 3.33, "r²SCAN": 2.46}, "phonon_energy_meV": {"HSE06": 108, "DD-r²SCAN": 109, "HISS": 110, "r²SCAN": 109}, "Huang_Rhys_factor": {"HSE06": 25.0, "DD-r²SCAN": 27.0, "HISS": 30.0, "r²SCAN": 23.0}}], "electron_capture": {"reaction": "Al_C–H_i(0) + e⁻ → Al_C–H_i(-1)", "centre": "neutral", "energy_released_eV": {"HSE06": 0.88, "DD-r²SCAN": 1.22, "HISS": 1.27, "r²SCAN": 0.66}, "barrier_rests_on_an_extended_curve_in": "HSE06, DD-r²SCAN and HISS", "Marcus's_barrier_eV": {"HSE06": 0.21, "DD-r²SCAN": 0.14, "HISS": 0.17, "r²SCAN": 0.24}, "absorbed_light_that_frees_the_carrier_eV": {"HSE06": 2.73, "DD-r²SCAN": 2.98, "HISS": 3.2, "r²SCAN": 2.29}, "direct_multiphonon_cross_section_at_300_K_cm²": {"HSE06": "under 1e-24", "DD-r²SCAN": "under 1e-24", "HISS": "under 1e-24", "r²SCAN": "under 1e-24"}, "in_HSE06": {"coupling_eV_per_u½Å": 0.046, "coupling_taken_at": "Al_C–H_i(-1)", "Sommerfeld_factor_at_300_K": 1.0}}, "hole_capture": {"reaction": "Al_C–H_i(-1) + h⁺ → Al_C–H_i(0)", "centre": "attractive", "energy_released_eV": {"HSE06": 4.41, "DD-r²SCAN": 4.37, "HISS": 4.75, "r²SCAN": 3.7}, "barrier_on_the_curves_eV": {"HSE06": "not found, as the level stops moving", "DD-r²SCAN": "not found, as the level stops moving", "HISS": "not found, as the level stops moving", "r²SCAN": "not found, as the level stops moving"}, "Marcus's_barrier_eV": {"HSE06": 0.5, "DD-r²SCAN": 0.43, "HISS": 0.43, "r²SCAN": 0.34}, "emitted_light_eV": {"HSE06": 2.57, "DD-r²SCAN": 2.6, "HISS": 2.82, "r²SCAN": 2.07}, "its_width_at_0_K_eV": {"HSE06": 0.2, "DD-r²SCAN": 0.2, "HISS": 0.21, "r²SCAN": 0.19}, "no_cross_section": "The curves give none."}, "agreement_between_methods": {"the_level_lies": {"in the gap's upper half": "HSE06, DD-r²SCAN, HISS and r²SCAN"}, "the_electron's_capture_is": {"not inverted": "HSE06, DD-r²SCAN, HISS and r²SCAN"}, "the_hole's_capture_is": {"inverted": "HSE06, DD-r²SCAN, HISS and r²SCAN"}, "range_of_λ_among_the_hybrids_as_percent_of_its_mean": 14}, "atoms_in_HSE06": {"orbital_that_takes_the_carrier": "By Löwdin's projections at x = 0.5 and one k-point, which can make like atoms differ, it has 41% on C5 (mostly p) and 24% on C1 (mostly p), and 6% on the half of the atoms that is furthest from the defect.", "bonds_and_near_distances_that_change_most_Å_from_0_to_-1": ["C5–C1 1.521 → 2.257", "C5–H1 1.790 → 1.148", "Al1–H1 1.454 → 1.914", "C1–Al1 2.018 → 1.757", "C7–Al1 2.343 → 2.528", "C8–Al1 2.343 → 2.527"], "columns": "atom | place at x = 0, in Å from the defect's middle | move to x = 1, in Å | moments at x = 0 and 1, in μB", "nearest_atoms": ["H1 | -0.16 0.16 -0.69 | -1.07 0.18 -0.14 | 0.00 0.04", "Al1 | 0.16 -0.16 0.69 | -0.07 0.10 -0.20 | 0.00 0.02", "C1 | -0.93 0.93 -0.61 | 0.19 0.32 0.27 | 0.00 0.31", "C2 | 1.11 1.03 1.49 | 0.00 -0.05 0.01 | 0.00 0.01", "C3 | -1.03 -1.11 1.49 | 0.05 0.03 -0.04 | 0.00 0.00", "C4 | 1.06 -1.06 -0.58 | 0.00 -0.02 -0.01 | 0.00 0.00", "C5 | -1.79 -0.04 -1.40 | -0.12 -0.23 -0.12 | 0.00 0.27", "C6 | 0.04 1.79 -1.40 | 0.04 0.05 0.06 | 0.00 0.03", "C7 | 1.88 -0.02 2.27 | 0.00 -0.01 0.00 | 0.00 0.00", "C8 | 0.02 -1.88 2.27 | 0.01 0.02 -0.02 | 0.00 0.00"]}, "curves_in_HSE06": {"columns": "x | Q in u½Å | the cell's energy in eV above its own minimum, of Al_C–H_i(0) | of Al_C–H_i(-1). Brackets mark a point that the curve leaves out, as one charge's electrons are changing their state there or before it, and a dash one that wasn't obtained.", "points": ["-0.37 | -1.01 | 2.625 | (3.757)", "-0.28 | -0.75 | 1.411 | (2.646)", "-0.19 | -0.50 | 0.608 | (1.919)", "-0.10 | -0.26 | 0.158 | (1.513)", "0.00 | 0.00 | 0.000 | (1.377)", "0.10 | 0.27 | 0.159 | (1.530)", "0.20 | 0.54 | 0.582 | (1.875)", "0.30 | 0.81 | 1.137 | (2.166)", "0.40 | 1.08 | 1.649 | 2.204", "0.60 | 1.62 | 2.040 | 1.490", "0.70 | 1.89 | 1.944 | 0.931", "0.80 | 2.16 | 1.811 | 0.434", "0.90 | 2.43 | 1.758 | 0.109", "1.00 | 2.70 | 1.845 | 0.000", "1.11 | 3.00 | 2.132 | 0.132", "1.24 | 3.36 | 2.694 | 0.582", "1.54 | 4.15 | 4.763 | 2.579"]}, "host_crystal": {"primitive_cell_Å": ["0.0000 1.7799 -1.7799", "-1.7799 -1.7799 0.0000", "0.0000 1.7799 1.7799"], "supercell_matrix": [[-3, 0, 3], [-3, 0, -3], [-3, -6, -3]], "nearest_image_Å": 10.7, "means_over_directions_in_r²SCAN": {"optical_permittivity": 5.78, "static_permittivity": 5.78}, "masses_of_one_band_and_valley_in_HSE06": {"electron": {"density_of_states": 0.48, "harmonic_mean": 0.37}, "hole": {"density_of_states": 0.61, "harmonic_mean": 0.33}}}, "notes_on_the_results": {"notes_with_values_in_HSE06_unless_they_name_another_method": ["In the search for starts this pair at -1 lay above its separated parts at every Fermi level, so there it isn't bound, and would last only while they can't move.", "When the lowest Al_C–H_i(0) was given an electron, it relaxed to a state 0.38 eV above the lowest Al_C–H_i(-1).", "In HSE06, DD-r²SCAN, HISS and r²SCAN the level stops moving along the line before it reaches the valence band. An excited state, which an extended curve may follow, or other motions could still take it there, so this doesn't show that holes are captured slowly.", "In HSE06, DD-r²SCAN, HISS and r²SCAN a curve has a hump between the minima, so the straight line is a poor path, and its barriers, phonon energies and cross-sections may be far off.", "In DD-r²SCAN and HISS the curves leave out one or more points at or between the minima, from where the energy or slope breaks from their trend, so barriers beyond that are less sure."]}, "run_times": ["HSE06 relaxation and search for lower electronic states in our DFT code, 4 runs (217 atoms): 29 to 72 s each on one H100.", "HSE06 in our DFT code: both charges' relaxations, the points of both curves, and the searches for lower electronic states (217 atoms): 317 s on one H100.", "HSE06 relaxation of the perfect supercell, and band edges in the primitive cell, in our DFT code (216 atoms): 11 s on one H200.", "HSE06 electron–phonon couplings with the band edges in our DFT code (217 atoms): 95 s on one H100.", "DD-r²SCAN in our DFT code: both charges' relaxations, the points of both curves, and the searches for lower electronic states (217 atoms): 391 s on one H100.", "DD-r²SCAN relaxation of the perfect supercell, and band edges in the primitive cell, in our DFT code (216 atoms): 16 s on one H200.", "HISS in our DFT code: both charges' relaxations, the points of both curves, and the searches for lower electronic states (217 atoms): 460 s on one H100.", "HISS relaxation of the perfect supercell, and band edges in the primitive cell, in our DFT code (216 atoms): 32 s on one H200.", "r²SCAN in our DFT code: both charges' relaxations, the points of both curves, and the searches for lower electronic states (217 atoms): 1,622 s on 32 vCPUs (AMD EPYC 9755).", "r²SCAN relaxation of the perfect supercell, and band edges in the primitive cell, in our DFT code (216 atoms): 22 s on 32 vCPUs (AMD EPYC)."]}